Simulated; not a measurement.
{"formula": "Ni3Sn4", "space_group": "C2/m", "property": "plasma frequency and Fermi velocity", "method": {"name": "r²SCAN", "program": "The DFT code and BoltzTraP2 26.3.1", "known_error": "In our tests on 28 metals, its plasma frequencies missed the measured ones by 13% in the median and were mostly too high, most of all in the magnets Fe and FeSn, at 1.7 and 2.6 times the measured."}, "notes": ["BoltzTraP2 interpolated the bands from 1234 irreducible k-points. The sums over the Fermi surface are at 300 K, without spin–orbit coupling. The plasma frequency is Drude's, unscreened. All electrons are taken to have one mean free path λ, which isn't calculated. Correlations that make electrons heavier are left out.", "The remaining notes are on the crystal's structure and ground state.", "r²SCAN puts grey tin, the reference for Sn, about 0.1 eV per atom too far below white tin, the metal (against the real difference in Mehl et al., arXiv:2010.07168). So a metal's formation energy can be about 0.1 eV too high for each Sn atom, as our fit to measured intermetallics also finds, with a wide scatter. That changes its energy above the hull only where elemental Sn is a competing phase."], "values": {"plasma_frequency_eV": 4.84, "rms_fermi_velocity_1e5_m_per_s": 6.45, "resistivity_times_mean_free_path_1e-16_ohm_m2": 14.3, "lowest_plasma_frequency_eV": 3.48, "highest_plasma_frequency_eV": 5.74, "resistivity_times_mean_free_path_along_best_axis_1e-16_ohm_m2": 10.4, "resistivity_times_mean_free_path_along_worst_axis_1e-16_ohm_m2": 24.7}, "structure": {"cell": {"a": 12.183, "b": 4.059, "c": 5.2, "beta": 105.06}, "sites": [["Ni", "2a", 0, 0, 0], ["Ni", "4i", 0.2154, 0, 0.3364], ["Sn", "4i", 0.1722, 0, 0.8128], ["Sn", "4i", 0.4274, 0, 0.6864]], "relaxed_in": "r²SCAN", "starting_structure": "a measured one from the Crystallography Open Database"}, "ground_state": {"method": "r²SCAN", "program": "dft", "energy_above_hull_meV_per_atom": 7, "magnetic_order": "none"}, "notes_on_the_results": {"notes": ["The plasma frequency is 5.74 eV along b, 5.02 at 21° from c and 3.48 at 21° from the normal to the bc plane, with a root mean square of 4.84.", "The resistivity times λ is 10.4 × 10⁻¹⁶ Ω m² along b, 13.8 at 20° from c and 24.7 at 20° from the normal to the bc plane, with a harmonic mean of 14.3."]}, "run_times": {"this_property": ["r²SCAN single point with band energies, 5 runs (7 atoms, 392 k-points): from 12 s (bands at 320 k-points) to 49 s (bands at 1,234 k-points) on 16 vCPUs, summing to 2.0 min.", "BoltzTraP2, band interpolation and Boltzmann transport, 3 runs (7 atoms, 5 bands): from 8 s (165 irreducible k-points) to 11 s (1,234 irreducible k-points) on 4 vCPUs (AMD EPYC), summing to 27 s.", "Together these used 34 vCPU-minutes."]}}